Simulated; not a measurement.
{"formula": "AgInSeS", "space_group": "I2_12_12_1", "property": "infrared spectrum", "method": {"name": "r²SCAN+rVV10, from the harmonic vibrations at Γ and the Born charges, with the response to a field in r²SCAN", "program": "dft", "known_error": "In our tests of r²SCAN on 200 measured infrared and Raman lines of 41 crystals, half of the frequencies were within 1.6% and nine in ten within 7%, soft ones worst, but no intensity was compared with a measurement."}, "notes": ["By symmetry, the optical modes are 4A, seen in Raman spectra alone; and 5B1 + 6B2 + 6B3, seen in both Raman and infrared spectra.", "Only a few kinds of bond are examined in naming a mode's motion, so it may also stretch others.", "The lines are at their harmonic, transverse frequencies. Stability away from Γ wasn't calculated. Intensities are areas, averaged over directions and for a mole of the formula as it's written. A relative one has the largest as 100, and is null where symmetry forbids the line. Brackets give the direction of the field that is absorbed. Only the main shares of the kinetic energy are given.", "The remaining notes are on the crystal's structure and ground state.", "r²SCAN+rVV10 puts Cu's and Ag's filled d levels too high, so such a compound's gap is typically 0.6 to 1.1 eV too narrow, and can close."], "caution": "Some of these results are doubtful; see the notes after them.", "values": {"infrared_active_lines": 17, "strongest_line_cm-1": 308, "its_intensity_km_per_mol": 154, "total_intensity_km_per_mol": 855, "highest_polar_longitudinal_frequency_cm-1": 331, "lines": [{"frequency_cm-1": 4, "symmetry": "B2 (∥ b)", "relative_intensity": 0, "raman_active": true, "kinetic_energy": "Ag 73%"}, {"frequency_cm-1": 32, "symmetry": "B3 (∥ a)", "relative_intensity": 0, "raman_active": true, "kinetic_energy": "Ag 71%"}, {"frequency_cm-1": 45, "symmetry": "B1 (∥ c)", "relative_intensity": 0, "raman_active": true, "kinetic_energy": "Ag 48%, In 36%"}, {"frequency_cm-1": 52, "symmetry": "A", "relative_intensity": null, "raman_active": true, "kinetic_energy": "Ag 74%"}, {"frequency_cm-1": 65, "symmetry": "B2 (∥ b)", "relative_intensity": 0, "raman_active": true, "kinetic_energy": "In 51%, Se 24%, Ag 23%"}, {"frequency_cm-1": 68, "symmetry": "B3 (∥ a)", "relative_intensity": 0, "raman_active": true, "kinetic_energy": "In 57%, Ag 33%"}, {"frequency_cm-1": 102, "symmetry": "B3 (∥ a)", "relative_intensity": 7, "raman_active": true, "kinetic_energy": "Ag 46%, In 34%, Se 18%"}, {"frequency_cm-1": 131, "symmetry": "B2 (∥ b)", "relative_intensity": 0, "raman_active": true, "kinetic_energy": "In 49%, Ag 46%"}, {"frequency_cm-1": 132, "symmetry": "A", "relative_intensity": null, "raman_active": true, "kinetic_energy": "In 52%, Ag 25%, Se 22%"}, {"frequency_cm-1": 146, "symmetry": "B2 (∥ b)", "relative_intensity": 19, "raman_active": true, "kinetic_energy": "Se 75%, Ag 23%"}, {"frequency_cm-1": 147, "symmetry": "B1 (∥ c)", "relative_intensity": 33, "raman_active": true, "kinetic_energy": "Se 78%, Ag 18%"}, {"frequency_cm-1": 189, "symmetry": "A", "relative_intensity": null, "raman_active": true, "kinetic_energy": "Se 69%, In 26%"}, {"frequency_cm-1": 199, "symmetry": "B1 (∥ c)", "relative_intensity": 69, "raman_active": true, "kinetic_energy": "Se 63%, S 19%, In 18%"}, {"frequency_cm-1": 204, "symmetry": "B3 (∥ a)", "relative_intensity": 76, "raman_active": true, "kinetic_energy": "In 48%, Se 40%"}, {"frequency_cm-1": 217, "symmetry": "B2 (∥ b)", "relative_intensity": 75, "raman_active": true, "kinetic_energy": "Se 62%, In 36%"}, {"frequency_cm-1": 226, "symmetry": "B1 (∥ c)", "relative_intensity": 7, "raman_active": true, "kinetic_energy": "S 75%, Se 23%", "motion": "stretches Ag–S"}, {"frequency_cm-1": 227, "symmetry": "B3 (∥ a)", "relative_intensity": 10, "raman_active": true, "kinetic_energy": "S 72%, Ag 15%", "motion": "stretches Ag–S"}, {"frequency_cm-1": 283, "symmetry": "B2 (∥ b)", "relative_intensity": 68, "raman_active": true, "kinetic_energy": "S 78%, In 17%", "motion": "stretches In–S and Ag–S"}, {"frequency_cm-1": 290, "symmetry": "A", "relative_intensity": null, "raman_active": true, "kinetic_energy": "S 91%", "motion": "stretches Ag–S and In–S"}, {"frequency_cm-1": 308, "symmetry": "B3 (∥ a)", "relative_intensity": 100, "raman_active": true, "kinetic_energy": "S 85%", "motion": "stretches In–S"}, {"frequency_cm-1": 314, "symmetry": "B1 (∥ c)", "relative_intensity": 91, "raman_active": true, "kinetic_energy": "S 92%", "motion": "stretches In–S"}]}, "structure": {"cell": {"a": 5.875, "b": 6.081, "c": 11.544}, "sites": [["Ag", "4c", 0, 0.25, 0.1054], ["In", "4c", 0, 0.25, 0.6253], ["Se", "4a", 0.757, 0, 0.25], ["S", "4b", 0.25, 0.9792, 0]], "relaxed_in": "r²SCAN+rVV10", "starting_structure": "a calculated one from the Materials Project"}, "ground_state": {"method": "r²SCAN+rVV10", "program": "dft", "energy_above_hull_meV_per_atom": 5, "magnetic_order": "none"}, "notes_on_the_results": {"notes": ["The second strongest line, at 314 cm⁻¹, is 91% as strong as the strongest, so a small error could make them change places.", "The Born charges, as means over directions and each element's atoms, are 1.17 for Ag, 2.88 for In, −1.89 for Se and −2.16 for S. A line's dipole needn't follow from the mean Born charges, since their principal values run from −2.67 to −1.33 for Se and from −3.03 to −1.54 for S.", "The polar mode at 4 cm⁻¹ is so soft that a small error in the forces would move it far.", "The lowest vibration at Γ, at 4 cm⁻¹, is too near zero to tell whether the crystal would distort.", "The stiffness against its softest strain is too small, or too uncertain, to tell whether the structure is mechanically stable."]}, "run_times": {"this_property": ["r²SCAN+rVV10 finite-difference Γ-point phonons with their ground state, 2 runs (8 atoms): 1.8 min (200 k-points) and 7.2 min (720 k-points) on 16 vCPUs (AMD EPYC).", "r²SCAN DFPT permittivity and Born charges with their ground state (8 atoms, 200 k-points, further k-points of its own for the field's response): 53 s on 16 vCPUs (AMD EPYC).", "Together these used 2.6 vCPU-hours."]}}